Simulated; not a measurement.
{"formula": "Sr6Mn3FeO14", "space_group": "Amm2", "property": "magnetic ground state among collinear orders", "method": {"name": "r²SCAN+U (U = 1.7 eV on Mn and 2.5 eV on Fe)", "program": "dft", "known_error": "On oxides and halides with a U in our tests, it told rightly whether a magnet has a net moment or is an antiferromagnet in 158 of 184, missed measured ordered moments by 0.3 μB on average, and gave an order to 10 of 11 that really have none. Its competing phases and elements may have used one too. Put on one zero, their energies agreed within 0.13 meV per atom in nine of ten, but about one magnetic run in fifty ended in another state."}, "notes": ["The moments are spins alone, and a site's is that within a sphere whose radius is about 0.4 of its atom's shortest bond.", "A label such as Mn1 counts that element's sites, in the structure's order.", "The polarisation is averaged over about 0.1 eV."], "caution": "Some of these results are doubtful; see the notes after them.", "values": {"magnetic_order": "ferrimagnetic", "kind_of_order_is_decided_in_this_method": false, "net_moment_μB_per_formula_unit": 7.0, "magnetisation_T": 0.28, "site_moments_μB": {"Mn1": 2.78, "Mn2": -2.54, "Mn3": 2.59, "Fe": 3.45, "O2": -0.05, "O4": 0.03, "O5": -0.04}, "spin_polarisation_at_fermi_level_percent": 100, "whole_band_gap_of_the_insulating_spin_eV": 0.91, "list_of_orders": [{"order": "the ground state's order (spins opposed in none of the Fe–Mn1 pairs at 3.83 Å, all of the Mn2–Mn3 pairs at 3.83 Å, none of the Fe–Mn3 pairs at 3.88 Å, all of the Mn1–Mn2 pairs at 3.88 Å and none of the Mn1–Mn3 pairs at 6.69 Å)", "energy_meV_per_magnetic_atom": -29}, {"order": "spins opposed in none of the Fe–Mn1 pairs at 3.83 Å, all of the Mn2–Mn3 pairs at 3.83 Å, none of the Fe–Mn3 pairs at 3.88 Å, all of the Mn1–Mn2 pairs at 3.88 Å and all of the Mn1–Mn3 pairs at 6.69 Å", "energy_meV_per_magnetic_atom": -29}, {"order": "spins opposed in none of the Fe–Mn1 pairs at 3.83 Å, all of the Mn2–Mn3 pairs at 3.83 Å, all of the Fe–Mn3 pairs at 3.88 Å, none of the Mn1–Mn2 pairs at 3.88 Å and all of the Mn1–Mn3 pairs at 6.69 Å", "energy_meV_per_magnetic_atom": -18.1}, {"order": "parallel spins", "energy_meV_per_magnetic_atom": 0}, {"order": "spins opposed in all of the Fe–Mn1 pairs at 3.83 Å, all of the Mn2–Mn3 pairs at 3.83 Å, all of the Fe–Mn3 pairs at 3.88 Å, all of the Mn1–Mn2 pairs at 3.88 Å and all of the Mn1–Mn3 pairs at 6.69 Å", "energy_meV_per_magnetic_atom": 39}, {"order": "Fe opposed to Mn (spins opposed in all of the Fe–Mn1 pairs at 3.83 Å, none of the Mn2–Mn3 pairs at 3.83 Å, all of the Fe–Mn3 pairs at 3.88 Å, none of the Mn1–Mn2 pairs at 3.88 Å and none of the Mn1–Mn3 pairs at 6.69 Å)", "energy_meV_per_magnetic_atom": 58}]}, "structure": {"cell": {"a": 5.408, "b": 5.408, "c": 20.034}, "sites": [["Sr", "2a", 0, 0, -0.0003], ["Sr", "2a", 0, 0, 0.1824], ["Sr", "2a", 0, 0, 0.3662], ["Sr", "2b", 0.5, 0, 0.5], ["Sr", "2b", 0.5, 0, 0.6823], ["Sr", "2b", 0.5, 0, 0.8657], ["Mn", "2a", 0, 0, 0.5858], ["Mn", "2a", 0, 0, 0.7791], ["Mn", "2b", 0.5, 0, 0.28], ["Fe", "2b", 0.5, 0, 0.0866], ["O", "2a", 0, 0, 0.4907], ["O", "2a", 0, 0, 0.6835], ["O", "2a", 0, 0, 0.8741], ["O", "2b", 0.5, 0, 0.1825], ["O", "2b", 0.5, 0, 0.3746], ["O", "2b", 0.5, 0, 0.9903], ["O", "8f", 0.2484, 0.2483, 0.5871], ["O", "8f", 0.2504, 0.2497, 0.2784]], "relaxed_in": "r²SCAN+U (U = 1.7 eV on Mn and 2.5 eV on Fe)", "starting_structure": "a calculated one from the Materials Project"}, "ground_state": {"method": "r²SCAN+U", "program": "dft", "energy_above_hull_meV_per_atom": 14}, "notes_on_the_results": {"notes": ["By their coarse meshes of k-points, the list's energies can be several meV off.", "The magnetic order is undecided, since the lowest states are too close to rank with confidence. One of them has opposed spins and no net moment, and the values are for another. Spins are opposed in all of the Mn2–Mn3 pairs at 3.82 Å and in all of the Mn1–Mn2 pairs at 3.87 Å. The pairs that O bridges at over 140° are Fe–O–Mn at 3.82 Å (179°) and 3.87 Å (180°), all parallel; and Mn–O–Mn at 3.82 Å (179°) and 3.87 Å (180°), all opposed.", "This is the lowest state found from 42 collinear starts. The list's distances and energies, per Mn or Fe atom, are from rougher runs with fewer k-points, on the structure relaxed from parallel spins. With the two compared states relaxed and with the full k-points, this state lies 29 meV per Mn or Fe atom below parallel spins. The list leaves out further states, from −17.9 up.", "The electrons with a U may settle in several states, and this is the lowest that a search found in this cell.", "It is a half-metal, with its gap in the minority spin.", "The crystal comes out as a metal with its U, which suits insulators: a U favours moments, and an order of charges or orbitals that would open a gap can be missed."]}}